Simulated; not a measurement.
{"formula": "Mg2VF6", "space_group": "P4_2/mnm", "property": "electric field gradients and quadrupole couplings", "method": {"name": "r²SCAN+U (U = 1 eV on V)", "program": "dft", "known_error": "In our tests on 74 crystals, none a known magnet or with a U, 83 quadrupole couplings lay typically 10% from the measured ones, but small ones can be far off, and in four salts with nearly degenerate d orbitals Fe's Mössbauer splittings were mostly 1.6 to 3 times too large."}, "notes": ["The gradients are for atoms at rest. Vzz is the tensor's principal value of largest size. A coupling is the size of eQVzz/h, for the isotope's tabulated quadrupole moment Q (Stone, IAEA, INDC(NDS)-0833, 2021). A site's number counts its element's sites in the structure's order.", "The gradients are those of the magnetic state, whose order, uneven filling of the orbitals or slight distortion can give a site a gradient or an asymmetry that the structure's symmetry forbids. Where it makes a site's atoms differ, the largest is given. An NQR line leaves out the hyperfine field of that order, which would split it.", "The remaining notes are on the crystal's structure and ground state.", "In our tests on five chlorides and bromides, the gap in r²SCAN with a U was up to 1.5 eV too narrow. We have tested no fluoride, whose gap may be several eV too narrow.", "r²SCAN+U can choose the wrong magnetic order, or give one to a crystal that really has none."], "caution": "Some of these results are doubtful; see the notes after them.", "values": {"sites": {"Mg": {"Vzz_1e21_V_per_m2": 0.64, "asymmetry": 0.45, "isotope": "25Mg", "quadrupole_coupling_size_MHz": 3.07, "highest_NQR_line_MHz": 0.889}, "V": {"Vzz_1e21_V_per_m2": 1.36, "asymmetry": 0.93, "Vzz_axis": "at right angles to c", "isotope": "51V", "quadrupole_coupling_size_MHz": 1.71, "highest_NQR_line_MHz": 0.332}, "F1": {"Vzz_1e21_V_per_m2": -5.07, "asymmetry": 0.49}, "F2": {"Vzz_1e21_V_per_m2": -5.56, "asymmetry": 0.36}}}, "structure": {"cell": {"a": 4.692, "c": 9.321}, "sites": [["Mg", "4e", 0, 0, 0.3332], ["V", "2a", 0, 0, 0], ["F", "4f", 0.3116, 0.3116, 0], ["F", "8j", 0.2996, 0.2996, 0.3265]], "relaxed_in": "r²SCAN+U (U = 1 eV on V)", "starting_structure": "a calculated one from the Alexandria database"}, "ground_state": {"method": "r²SCAN+U", "program": "dft", "energy_above_hull_meV_per_atom": 4, "magnetic_order": "ferromagnetic", "kind_of_order_is_decided_in_this_method": false}, "notes_on_the_results": {"notes": ["By Löwdin's projections, V's d orbitals hold 3.49 electrons, and dxy + dx²−y² − (dxz + dyz)/2 − dz² is −0.06, with z along the axis of Vzz. These counts move charge from anions to cations, so they compare only between sites with like neighbours, and to about 0.03 electron. A positive imbalance makes Vzz more positive, but uneven p orbitals, which aren't counted, often outweigh it.", "Where the asymmetry is near 1, Vzz's sign and axis say little.", "The remaining notes are on the crystal's structure and ground state.", "The magnetic order is undecided, since the lowest states are too close to rank with confidence.", "The gap depends on the order: in r²SCAN+U and on the same k-points, another state, with opposed spins and no net moment, has a gap that is 0.16 eV wider."]}, "run_times": {"this_property": ["r²SCAN+U single point with electric field gradients (18 atoms, 192 k-points, spin-polarised): 39 s on 4 vCPUs (AMD EPYC).", "r²SCAN+U single point (18 atoms, 192 k-points, spin-polarised): 45 s on 4 vCPUs (AMD EPYC).", "Together these used 5.6 vCPU-minutes."]}}